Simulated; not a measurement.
{"material": "amorphous Si₅₁B₂₅Zr₁₇Ca₇ oxynitride with 26% N", "family": "silicate glasses and oxynitrides", "design": {"base": "Si", "second": "Ca", "second_percent": 7, "third": "Zr", "third_percent": 17, "fourth": "B", "fourth_percent": 25, "nitrogen": 26}, "nominal_atomic_percent": {"B": 9.63, "Ca": 2.7, "N": 15.99, "O": 45.51, "Si": 19.64, "Zr": 6.55}, "method": "One cell of this glass, which learned potentials quenched from the melt and DFT then relaxed. One cell's values scatter about the glass's. Springs kept the hot anions from pairing. So fast a quench leaves more disorder than a real glass has, and the composition may really crystallise or unmix. VASP then calculated the cells in r²SCAN+rVV10 at one k-point, without spin. A cell counts as relaxed if no force is over 0.15 eV/Å. A learned potential proposes how the ions follow a strain or a field, and directions in which it slides are pinned. That can leave one cell's modulus a fifth too high. The moduli are Voigt's averages, an upper bound. Neighbours are counted within 1.32 times the cation's usual distance to its three nearest anions, and their means are over the cations. The mean bond length averages each kind of bond's median. The formation energy is from the elements' crystals and molecules, whose runs had their own cutoff and k-meshes, with no correction. The electrons' responses are plain r²SCAN's. The spectrum is of independent electrons on a finer mesh, with the empty bands raised by HSE06's shift. Tauc's line is fitted where α is 30,000 to 200,000 per cm, and no gap is given where it ends well below the cells' lowest transitions. The index is at 633 nm, from ε∞ in a finite field, with that spectrum's dispersion.", "check_against_measurements": {"summary": "Against measurements on dense films and bulk glasses of oxides and oxynitrides, this method's mean error, and its root-mean-square error in a change, were: density 1% low and 5% (45 cases); Young's modulus 18% low and 21% (29 cases); index 1% high and 3% (34 cases); dielectric constant κ 3% low and 37% (76 cases); Tauc gap 13% low and 23% (31 cases, and 1 with no value). Over amorphous materials of all sorts, they were 1% high and 2% for 50 bond lengths, and 1% high and 13% for 53 coordination numbers. No formation energy or thermal conductivity was compared.", "properties": {"density": {"bar": "met", "least_change_taken_as_resolved": "12%"}, "Young's modulus": {"bar": "missed, with an error in a change of 21% (23% among films), against a bar of 11% and 64% for predicting no change", "least_change_taken_as_resolved": "26%"}, "refractive index": {"bar": "missed, with an error in a change of 4.1% among films, against a bar of 3.5% and 19% for predicting no change", "least_change_taken_as_resolved": "7%"}, "dielectric constant κ": {"bar": "missed, with an error in a change of 37% (45% among films), against a bar of 15% and 90% for predicting no change", "least_change_taken_as_resolved": "57%"}, "Tauc gap": {"bar": "missed, with an error in a change of 23%, against a bar of 9% and 39% for predicting no change", "least_change_taken_as_resolved": "26%"}, "mean bond length": {"bar": "missed, with an error in a change of 2.7% among films, against a bar of 2% and 22% for predicting no change", "least_change_taken_as_resolved": "4%"}, "mean coordination number": {"bar": "missed, with an error in a change of 13% (15% among films), against a bar of 10% and 69% for predicting no change", "least_change_taken_as_resolved": "17%"}}}, "caution": "Some of these results are doubtful; see the notes after them.", "atoms_in_the_cell": {"B": 9, "Ca": 3, "N": 15, "O": 44, "Si": 19, "Zr": 6}, "density_g_per_cm3": 2.813, "youngs_modulus_gpa": 74.12, "mean_coordination": 4.081, "mean_bond_length_angstrom": 1.798, "formation_energy_ev_per_atom": -2.505, "static_dielectric_constant": 6.941, "refractive_index": 1.723, "tauc_gap_ev": 4.27, "bulk_modulus_gpa": 46.0, "shear_modulus_gpa": 30.095, "electronic_dielectric_constant": 2.897, "hse06_gap_between_levels_at_gamma_ev": 4.872, "failures": [], "structure_from_the_learned_potential": {"cubic_cell_side_angstrom": 10.927, "positions_angstrom": {"B": [[4.938, 7.074, 2.145], [9.875, 10.299, 7.239], [7.66, 9.591, 1.19], [2.545, 0.104, 2.701], [8.143, 6.202, 0.052], [6.543, 8.578, 3.306], [1.494, 2.026, 9.146], [8.637, 3.212, 6.162], [3.221, 4.064, 9.185]], "Ca": [[3.285, 0.491, 0.097], [0.033, 0.533, 4.738], [6.117, 6.512, 5.154]], "N": [[7.665, 5.558, 1.044], [2.688, 9.115, 10.548], [9.686, 3.294, 5.409], [9.299, 7.209, 7.114], [5.258, 7.852, 3.334], [10.49, 7.345, 4.105], [2.705, 2.751, 8.749], [8.449, 9.649, 0.062], [2.333, 7.211, 4.62], [7.002, 9.375, 2.254], [0.151, 8.636, 10.443], [5.158, 9.836, 7.723], [9.85, 10.349, 8.655], [8.687, 7.036, 10.026], [4.744, 7.245, 6.704]], "O": [[4.145, 9.783, 5.235], [4.801, 4.647, 4.751], [4.682, 7.708, 0.962], [0.622, 5.947, 6.13], [3.253, 0.712, 6.898], [7.272, 5.571, 8.253], [7.234, 0.133, 8.997], [4.79, 7.686, 9.352], [8.946, 1.27, 10.533], [1.009, 7.406, 8.082], [8.071, 2.92, 1.387], [3.506, 10.211, 2.159], [6.741, 2.78, 10.021], [0.088, 4.991, 10.879], [8.893, 10.352, 6.272], [0.205, 9.989, 6.716], [1.88, 6.748, 0.74], [2.754, 2.999, 4.933], [2.253, 1.255, 1.993], [7.605, 3.101, 6.91], [4.551, 4.307, 9.087], [1.601, 0.666, 9.31], [0.237, 2.451, 3.398], [4.685, 2.931, 6.844], [8.986, 3.793, 9.888], [3.055, 4.974, 6.735], [9.956, 9.727, 3.618], [7.385, 8.291, 4.428], [4.863, 1.251, 8.928], [5.17, 10.051, 10.432], [0.36, 2.722, 9.435], [9.645, 7.859, 1.584], [1.13, 8.717, 2.101], [2.417, 4.982, 9.784], [6.743, 4.318, 3.234], [2.109, 4.202, 1.382], [0.782, 4.834, 3.89], [10.539, 5.064, 8.29], [1.97, 10.651, 3.869], [4.298, 3.136, 2.638], [9.317, 4.505, 3.014], [4.748, 5.716, 2.242], [2.634, 9.126, 7.345], [7.054, 8.137, 8.059]], "Si": [[5.425, 8.131, 7.906], [3.835, 1.885, 7.82], [10.774, 6.436, 7.466], [4.299, 8.59, 10.595], [8.127, 6.966, 8.341], [7.97, 4.356, 2.147], [3.743, 3.903, 5.793], [0.845, 6.367, 4.56], [5.682, 10.75, 9.012], [8.18, 2.661, 10.73], [9.535, 8.293, 0.01], [10.523, 4.143, 9.596], [1.661, 5.24, 0.268], [3.79, 10.1, 6.759], [10.394, 3.765, 3.969], [8.661, 10.824, 9.73], [5.12, 4.388, 3.118], [10.569, 8.436, 2.811], [1.484, 8.309, 0.497]], "Zr": [[2.743, 6.989, 6.695], [2.226, 3.042, 2.953], [1.002, 9.57, 8.736], [9.166, 8.583, 5.296], [6.348, 3.841, 8.434], [3.322, 8.856, 3.758]]}}, "structure_relaxed_by_dft": {"cubic_cell_side_angstrom": 10.931, "positions_angstrom": {"B": [[4.926, 7.062, 2.12], [9.991, 10.396, 7.277], [7.65, 9.605, 1.2], [2.534, 0.087, 2.717], [8.132, 6.204, 0.038], [6.499, 8.602, 3.289], [1.518, 2.044, 9.179], [8.649, 3.204, 6.146], [3.225, 4.084, 9.17]], "Ca": [[3.337, 0.479, 0.143], [0.018, 0.553, 4.749], [6.11, 6.486, 5.104]], "N": [[7.638, 5.589, 1.046], [2.692, 9.11, 10.562], [9.726, 3.268, 5.418], [9.308, 7.219, 7.11], [5.245, 7.838, 3.309], [10.464, 7.322, 4.128], [2.717, 2.766, 8.752], [8.448, 9.644, 0.07], [2.324, 7.182, 4.635], [6.974, 9.418, 2.264], [0.157, 8.647, 10.468], [5.164, 9.839, 7.691], [9.873, 10.334, 8.69], [8.692, 7.04, 10.021], [4.743, 7.238, 6.662]], "O": [[4.134, 9.815, 5.21], [4.771, 4.64, 4.753], [4.701, 7.675, 0.921], [0.614, 5.921, 6.137], [3.25, 0.716, 6.915], [7.282, 5.576, 8.231], [7.246, 0.115, 8.988], [4.767, 7.681, 9.306], [8.932, 1.265, 10.54], [1.002, 7.427, 8.073], [8.024, 2.936, 1.375], [3.493, 10.185, 2.17], [6.735, 2.776, 9.992], [0.097, 4.994, 10.893], [9.037, 10.339, 6.267], [0.375, 10.331, 6.826], [1.898, 6.741, 0.764], [2.727, 2.986, 4.941], [2.262, 1.244, 2.006], [7.605, 3.102, 6.882], [4.562, 4.322, 9.074], [1.646, 0.682, 9.385], [0.221, 2.444, 3.362], [4.685, 2.923, 6.842], [8.989, 3.794, 9.897], [3.049, 4.959, 6.76], [9.953, 9.703, 3.645], [7.333, 8.311, 4.433], [4.865, 1.233, 8.942], [5.186, 10.022, 10.409], [0.37, 2.732, 9.441], [9.638, 7.851, 1.595], [1.127, 8.689, 2.132], [2.42, 5.007, 9.77], [6.727, 4.349, 3.236], [2.132, 4.173, 1.354], [0.773, 4.825, 3.877], [10.545, 5.075, 8.305], [1.941, 10.639, 3.876], [4.295, 3.112, 2.651], [9.303, 4.493, 3.007], [4.7, 5.704, 2.248], [2.647, 9.118, 7.345], [7.051, 8.141, 8.047]], "Si": [[5.425, 8.132, 7.868], [3.84, 1.881, 7.84], [10.777, 6.44, 7.469], [4.302, 8.568, 10.572], [8.134, 6.974, 8.334], [7.951, 4.376, 2.135], [3.725, 3.889, 5.801], [0.828, 6.351, 4.569], [5.692, 10.737, 8.993], [8.168, 2.66, 10.724], [9.539, 8.295, 0.02], [10.529, 4.148, 9.609], [1.677, 5.24, 0.265], [3.784, 10.11, 6.745], [10.387, 3.755, 3.955], [8.666, 10.809, 9.742], [5.101, 4.382, 3.118], [10.561, 8.41, 2.831], [1.486, 8.299, 0.514]], "Zr": [[2.745, 6.974, 6.719], [2.217, 3.035, 2.949], [1.049, 9.62, 8.78], [9.105, 8.579, 5.288], [6.348, 3.851, 8.409], [3.297, 8.831, 3.773]]}}, "notes_on_the_results": {"known_limit": "Over the 6 cells of amorphous Si₅₁B₂₅Zr₁₇Ca₇ oxynitride with 26% N, 8 of the 58 B atoms have only two neighbours. The learned potential's fast quench often leaves such atoms, so boron's coordination here, and the properties that depend on it, needn't be a real glass's."}, "run_times": ["melt and quench on the learned potential PET-MAD-S 1.6 (with VASP's single points, to correct its pressure), 6 runs (96 to 102 atoms): 5,821 to 9,539 s each on 4 vCPUs (AMD EPYC).", "r²SCAN+rVV10 relaxation in VASP, 6 runs (96 to 102 atoms): 322 to 1,613 s each on 16 vCPUs (AMD EPYC, Intel Xeon).", "r²SCAN response to a field in VASP, 4 runs (96 to 101 atoms): 1,048 to 1,627 s each on 16 vCPUs (AMD EPYC).", "r²SCAN response to a field in VASP (again, by damped steps, as the Born charges had missed their sum rule), 2 runs (99 to 101 atoms): 2,214 to 2,622 s each on 16 vCPUs (AMD EPYC).", "r²SCAN+rVV10 force constants in VASP, 4 runs (96 to 101 atoms): 455 to 921 s each on 16 vCPUs (AMD EPYC).", "r²SCAN+rVV10 elastic constants in VASP, 6 runs (96 to 102 atoms): 820 to 1,404 s each on 16 vCPUs (AMD EPYC, Intel Xeon).", "HSE06 levels in VASP, 4 runs (96 to 101 atoms): 164 to 204 s each on 16 vCPUs (AMD EPYC).", "r²SCAN optical spectrum in VASP, 4 runs (96 to 101 atoms): 572 to 901 s each on 16 vCPUs (AMD EPYC, Intel Xeon)."]}